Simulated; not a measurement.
{"formula": "OsF5", "space_group": "P2_1/c", "property": "relaxed structure and formation energy", "method": {"name": "r²SCAN+rVV10", "program": "dft", "known_error": "On crystals of molecules or chains in our tests, it missed measured formation enthalpies by 0.07 eV per atom and volumes by 3% on average; but in 131 F-rich crystals, r²SCAN+rVV10, mostly without a U, made every volume smaller than the measured one, by 6% on average. Its competing phases and elements may have used any of our builds. Put on one zero, their energies agreed within 0.13 meV per atom in nine of ten, but about one magnetic run in fifty ended in another state."}, "notes": ["A learned potential took the relaxation's first steps, and DFT finished it. No distortion of lower symmetry was looked for, except any that an order of spins or orbitals brings, so the crystal may be unstable against one.", "The values with spin–orbit coupling rest on a further run, with no atom moved and the spins started along c. All the others leave it out.", "The hull is built from a list of measured and predicted phases of these elements, in the same method. Most of those were relaxed by a learned potential and then loosely by DFT, which in a few left the potential's cell as it was.", "In our tests the cohesive energies of 22 transition metals missed by 0.4 eV per atom on average, and a compound carries its elements' errors in proportion.", "The cohesive energy is relative to free atoms, and not to free molecules.", "A label such as Os1 counts that element's sites, in the structure's order.", "The formation energy is relative to hcp Os and F₂ molecules.", "Our list of phases has no other structure of this formula, so none was compared.", "Without a U, the gap in r²SCAN+rVV10 of a compound with moments on an open d shell can be several times too narrow.", "With spin–orbit coupling a gap in r²SCAN+rVV10 is usually too narrow, so it needn't be nearer the real one than the gap without.", "The magnetic orders were compared without spin–orbit coupling, which is strong on Os, and can change which is lowest.", "r²SCAN+rVV10 can choose the wrong magnetic order, or give one to a crystal that really has none."], "caution": "Some of these results are doubtful; see the notes after them.", "structure": {"cell": {"a": 5.315, "b": 9.738, "c": 12.173, "beta": 99.02}, "sites": [["Os", "4e", 0.0023, 0.2426, 0.4974], ["Os", "4e", 0.3142, 0.5011, 0.7052], ["F", "4e", 0.022, 0.5776, 0.7468], ["F", "4e", 0.0949, 0.6677, 0.1406], ["F", "4e", 0.0977, 0.1606, 0.1443], ["F", "4e", 0.1957, 0.0945, 0.5496], ["F", "4e", 0.2073, 0.59, 0.5552], ["F", "4e", 0.2792, 0.1674, 0.9529], ["F", "4e", 0.2822, 0.6716, 0.9514], ["F", "4e", 0.3965, 0.0867, 0.3386], ["F", "4e", 0.415, 0.5799, 0.3505], ["F", "4e", 0.5011, 0.6542, 0.7503]], "relaxed_in": "r²SCAN+rVV10", "before_relaxation": {"source": "a calculated one from the Materials Project", "space_group": "P2_1/c", "cell": {"a": 5.418, "b": 9.879, "c": 12.377, "beta": 99.23}, "sites": [["Os", "4e", 0.0042, 0.2429, 0.4981], ["Os", "4e", 0.3099, 0.5026, 0.7033], ["F", "4e", 0.02, 0.5771, 0.7441], ["F", "4e", 0.0946, 0.6663, 0.1379], ["F", "4e", 0.0955, 0.1592, 0.1438], ["F", "4e", 0.1964, 0.0971, 0.5524], ["F", "4e", 0.2026, 0.5904, 0.5542], ["F", "4e", 0.2774, 0.1687, 0.9534], ["F", "4e", 0.2769, 0.6743, 0.9502], ["F", "4e", 0.3928, 0.0865, 0.3347], ["F", "4e", 0.4234, 0.577, 0.3527], ["F", "4e", 0.4928, 0.6552, 0.7485]]}}, "values": {"formation_energy_eV_per_atom": -1.945, "energy_above_hull_meV_per_atom": 0, "cohesive_energy_eV_per_atom": 4.12, "band_gap_eV": 1.64, "gap_is_direct": false, "least_direct_gap_eV": 1.66, "density_g_per_cm3": 6.09, "volume_Å3_per_atom": 12.96, "magnetic_order": "ferrimagnetic", "kind_of_order_is_decided_in_this_method": true, "net_moment_μB_per_formula_unit": 0.0, "formation_energy_with_spin_orbit_eV_per_atom": -1.948, "band_gap_with_spin_orbit_eV": 1.41, "dimensions_of_bonding": 0, "is_polar": false, "nearest_neighbours_Å": {"Os–F": 1.83}, "neighbours": {"Os1 and Os2": "6 F at 1.83 to 2.02 Å [OsF₆ octahedron, uneven bonds, angles 86 to 94°]", "F1, F2, F4, F6, F7, F8, F9 and F10": "1 Os at 1.83 to 1.86 Å", "F3 and F5": "2 Os at 2.01 to 2.02 Å (134 to 138° apart)"}, "shortest_distances_of_other_pairs_Å": {"Os–Os": 3.72}, "lowest_mixture_of_other_formulas": [{"formula": "OsF6", "space_group": "Pnma", "share_of_atoms": 0.583, "formation_energy_eV_per_atom": -1.909, "structure_is_from": "the Materials Project"}, {"formula": "OsF4", "space_group": "P2_1/c", "share_of_atoms": 0.417, "formation_energy_eV_per_atom": -1.79, "structure_is_by_analogy": true}], "energy_above_that_mixture_meV_per_atom": -85}, "measured": ["Measured: volume 14.18 Å³/atom (diffraction).", "Measured: volume 13.53 Å³/atom (diffraction)."], "notes_on_the_results": {"notes": ["Some of its opposed spins lie within one molecule or ion, so they may only be paired there, with no long-range order.", "Through its 6 F, each Os shares corners with 2 Os (Os–F–Os 134 to 138°).", "The strongest bonds, judged by their lengths, form separate Os₄F₂₀ groups, and the shortest contact between those is F–F at 2.76 Å.", "The relaxed crystal is itself among the listed phases, one from the Materials Project, and the Materials Project or the COD lists a sample in its space group.", "Its opposed Os moments are equal, as in an antiferromagnet, and it counts as ferrimagnetic only because no symmetry relates their sites.", "The band gap runs from the top of the valence bands at the zone-boundary point k = (0.5, 0, 0) in the spin of the positive moments to the bottom of the conduction bands at Γ in the other. The least direct gap within one spin lies at the zone-boundary point k = (0.5, 0, 0). Here k is in the reciprocal axes of the conventional cell.", "Its band edges weren't searched for again with spin–orbit coupling, so its gap with that may be too wide."]}, "run_times": {"relaxation_and_ground_state": ["The learned potential PET-MAD, first guess at the structure, which DFT may not use (48 atoms): 17 s on 4 vCPUs (AMD EPYC).", "r²SCAN+rVV10 single point, 56 runs: from 5 s (48 atoms, 12 k-points, light settings) to 34 s (48 atoms, 12 k-points, spin-polarised, light settings) on 16 vCPUs, summing to 19 min.", "r²SCAN+rVV10 relaxation, 6 runs (spin-polarised): from 24 s (48 atoms, 72 k-points, 2 steps) to 3.1 min (96 atoms, 15 k-points, 6 steps) on 16 vCPUs, summing to 10 min.", "r²SCAN+rVV10 single point with band energies, 3 runs (48 atoms, spin-polarised): from 34 s (72 k-points, bands at 33 k-points) to 2.4 min (72 k-points, bands at 55 k-points) on 16 vCPUs, summing to 3.6 min.", "r²SCAN+rVV10+SOC single point with band energies (48 atoms, 12 k-points, bands at 15 k-points): 36 s on 16 vCPUs (AMD EPYC).", "Together these used 8.8 vCPU-hours."]}}